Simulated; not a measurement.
{"formula": "Sn2AsP", "space_group": "Amm2", "property": "Mössbauer parameters", "of": {"nucleus": "119Sn"}, "method": {"name": "r²SCAN", "program": "dft", "known_error": "In our tests its isomer shifts missed 27 measured ones by 0.12 mm/s on average, and its splittings were typically a quarter off, and too large for tin(II)."}, "notes": ["The parameters are for atoms at rest. Velocities are for the γ ray of 23.87 keV. The splitting has the sign of eQVzz, for the excited level's tabulated quadrupole moment Q of −132 mb (Stone, IAEA, INDC(NDS)-0833, 2021). A site's number counts its element's sites in the structure's order.", "The isomer shift is against CaSnO₃ or SnO₂, from the density at the nucleus by a straight line that is fitted to the measured shifts of 27 sites. How well it ranks similar crystals hasn't been tested.", "Spin–orbit coupling is left out, which can move the gradients at and beside Sn. In our tests it moved some heavy elements' by next to nothing, and Bi's in Bi₂Se₃ by over half."], "structure": {"cell": {"a": 5.516, "b": 5.525, "c": 6.216}, "sites": [["Sn", "2a", 0, 0, 0], ["Sn", "2b", 0.5, 0, 0.4815], ["As", "2a", 0, 0, 0.5658], ["P", "2b", 0.5, 0, 0.0613]], "relaxed_in": "r²SCAN", "starting_structure": "a calculated one from the Alexandria database"}, "values": {"sites": {"Sn1": {"isomer_shift_mm_per_s": 2.46, "quadrupole_splitting_mm_per_s": -0.19, "Vzz_1e21_V_per_m2": 2.18, "asymmetry": 0.64, "Vzz_axis": "along a (towards a neighbouring P)"}, "Sn2": {"isomer_shift_mm_per_s": 2.41, "quadrupole_splitting_mm_per_s": 0.46, "Vzz_1e21_V_per_m2": -5.21, "asymmetry": 0.59, "Vzz_axis": "along c (towards a neighbouring P)"}}, "mean_isomer_shift_mm_per_s": 2.44}, "ground_state": {"method": "r²SCAN", "program": "dft", "energy_above_hull_meV_per_atom": 38, "magnetic_order": "none"}, "notes_on_the_results": {"notes": ["By Löwdin's projections, Sn1's valence shell holds 1.54 s and 2.13 p electrons, of which the p orbital along the axis of Vzz holds 0.70 electrons, and the two across it 0.72 each on average; Sn2's valence shell holds 1.53 s and 2.12 p electrons, of which the p orbital along the axis of Vzz holds 0.73 electrons, and the two across it 0.70 each on average. These counts move charge from anions to cations, so they compare only between sites with like neighbours, and to about 0.03 electron. In our tests an imbalance of under 0.2 electron followed the gradient poorly. In a few test crystals an s electron was worth about +3.6 mm/s of shift, and a p electron −0.4."]}, "run_times": {"this_property": ["r²SCAN single point with electric field gradients, 2 runs (4 atoms): 14 s (4,400 k-points) and 35 s (10,580 k-points) on 16 vCPUs (AMD EPYC).", "r²SCAN single point (4 atoms, 2,304 k-points): 49 s on 4 vCPUs (AMD EPYC).", "Together these used 16 vCPU-minutes."]}}